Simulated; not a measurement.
{"formula": "C11H14BrKN4O2Pt", "space_group": "C2/m", "property": "Bader charges", "method": {"name": "r²SCAN+rVV10, with Bader's analysis of the density", "program": "our DFT code", "known_error": "In our tests on over 100 crystals, our DFT code's and VASP's mean charges of an element differed by 0.01 e in the median, and by about 0.3 e at most, in perchlorates, where our DFT code's match a calculation with all the electrons."}, "notes": ["Sites are numbered by element in the order of the structure's list, and are given only where an element's atoms differ by 0.05 e or more.", "A Bader charge is not an oxidation state: in a salt it's usually smaller, and in an alloy it also counts how the atoms share the space.", "Our own script averages the atoms' charges, and gives any maximum of the density on a bond between two like atoms of a non-metal or metalloid to those atoms.", "The values leave out spin–orbit coupling.", "The remaining notes are on the crystal's structure and ground state.", "In our tests on compounds of Rh, Ir, Pd, Pt or Au with oxygen or a halogen, the gap in r²SCAN+rVV10 was typically 30 to 50% narrower than HSE06's, which may itself be too wide."], "structure": {"cell": {"a": 10.271, "b": 17.853, "c": 8.005, "beta": 101.63}, "sites": [["K", "4i", 0.0079, 0, 0.2972], ["Pt", "4i", 0.3159, 0, 0.6512], ["C", "4i", 0.345, 0, 0.217], ["C", "8j", 0.0388, 0.3124, 0.8152], ["C", "8j", 0.0539, 0.4245, 0.2632], ["C", "8j", 0.138, 0.3638, 0.8409], ["C", "8j", 0.2061, 0.151, 0.5506], ["C", "8j", 0.2116, 0.3193, 0.2826], ["O", "8j", 0.1704, 0.0759, 0.5561], ["N", "8j", 0.0776, 0.3506, 0.2477], ["N", "8j", 0.0791, 0.4325, 0.7945], ["H", "4i", 0.2585, 0, 0.112], ["H", "4i", 0.3127, 0, 0.3403], ["H", "8j", 0.0393, 0.253, 0.8414], ["H", "8j", 0.1154, 0.1855, 0.5212], ["H", "8j", 0.2016, 0.2585, 0.2869], ["H", "8j", 0.2441, 0.3588, 0.8873], ["H", "8j", 0.2373, 0.3387, 0.5508], ["H", "8j", 0.2391, 0.1661, 0.8222], ["Br", "4g", 0, 0.1234, 0]], "relaxed_in": "r²SCAN+rVV10", "starting_structure": "a measured one from the Crystallography Open Database"}, "values": {"mean_charges_e": {"K": 0.85, "Pt": 0.65, "C": 0.54, "O": -1.16, "N": -1.33, "H": 0.07, "Br": -0.8}, "charges_of_unlike_sites_e": {"C1": 0.73, "C2": 0.37, "C3": 0.94, "C4": 0.34, "C5": 0.62, "C6": 0.33, "H1": 0.09, "H2": 0.11, "H3": 0.15, "H4": 0.0, "H5": 0.05, "H6": 0.16, "H7": -0.01, "H8": 0.06}, "mean_basin_volumes_Å3": {"K": 20.4, "Pt": 23.9, "C": 8.9, "O": 14.5, "N": 11.5, "H": 6.5, "Br": 46.0}}, "ground_state": {"method": "r²SCAN+rVV10", "program": "our DFT code", "energy_above_hull_meV_per_atom": 220, "magnetic_order": "none"}, "run_times": {"this_property": ["Our DFT code, r²SCAN+rVV10 single point with Bader charges (68 atoms, 75 k-points): 47 s on 16 vCPUs (AMD EPYC)."]}}